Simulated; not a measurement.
{"material": "Zr₂Pd on CdSe(0001)", "family": "metallic compounds on III–V and II–VI semiconductors", "design": {"semiconductor": "CdSe", "face": "(0001)", "contact": "Zr2Pd"}, "name": "Zr₂Pd on CdSe(0001)", "semiconductor": "CdSe", "semiconductor_face": "(0001)", "contact": "Zr2Pd", "contact_structure": "relaxed from COD 1522408", "contact_space_group": "I4/mmm", "spin": "none, so any magnetic order is left out", "terminating_element": null, "segregated_element": null, "method": "Periodic cells of alternating semiconductor and contact, each with two interfaces and its own orientation of the contact, which takes the strain. The learned potential PET-MAD chose each cell's endings and arrangement. Our DFT code then relaxed all but the semiconductor's middle in r²SCAN (PAW, 480 eV). A barrier joins r²SCAN's Fermi level to the bulk's HSE06 band edges through the electrostatic potential in that middle, with spin–orbit coupling in the valence edge. It is the named face's, and the interface energy is the mean of that face's and the opposite one's. The interface energy is against the bulk semiconductor and the strained contact, whose strain energy is the learned potential's, at the chemical potentials given, which are in the middle of any range that is left free, and against the pure element for any added atoms. That with no reservoir has each cell at the potentials that favour it least, of those that the two crystals allow. A relaxation has settled once its forces are under 0.12 eV/Å and the next step promises under 0.03 eV, or once they are under 0.35 eV/Å and two steps have gained under 0.03 eV.", "check_against_measurements": {"summary": "This method failed its comparison with measurements on such contacts. Against 47 published barriers of cleanly laid contacts on III–V crystals, nearly all pure metals and two on an antimony-covered face, it was 0.30 eV off (root mean square), and 0.19 eV too low on average. The difference between two contacts on one crystal was 0.22 eV off, which is worse than the 0.17 eV of predicting none, though the difference between two semiconductors under one metal did beat that. These compounds, the ordered alloys and interface energies are unchecked. So these values are this method's, and aren't known to be a real contact's.", "properties": {}}, "notes": ["on this polar face the barrier is rough, as the potential's slope in the semiconductor's middle is followed in a straight line to the face", "every interface is clean and at 0 K; the search lets the outer 3 to 4 Å of each crystal mix, which for a reactive metal can take up most or all of the contact, as that may be only 11 Å thick", "the search is short and can miss the lowest arrangement, and the barriers have no image lowering or band bending", "the k-mesh is shifted to leave out the zone's centre, so states at a band's very edge aren't sampled; a negative barrier means that the Fermi level lies in the band, and its size is rough", "VASP supplied the band edges' small steps from the k-mesh to the true extrema, and the spin–orbit shift", "the search could add or remove outer atoms, so the element that meets the contact needn't be the one that usually ends this face", "the comparison with measurements above has no II–VI crystal; in a separate one, electron barriers on ZnS, ZnTe and CdTe were nearly 0.4 eV too low"], "caution": "Some of these results are doubtful; see the notes after them.", "electron_barrier_eV": -0.51, "hole_barrier_eV": 1.93, "hse06_band_gap_eV": 1.41, "interface_energy_J_per_m2": -0.39, "interface_energy_with_no_reservoir_J_per_m2": 0.2, "values_are": "means over the cells", "cells_without_a_result": 0, "barrier_standard_error_eV": 0.08, "barrier_standard_error_is": "from the 0.14 eV by which such a contact's cells usually scatter", "chemical_potentials_against_the_elements_eV": {"Cd": -0.76, "Se": -0.76, "Zr": -0.38, "Pd": -0.75}, "cells": [{"contact_face": "(110)", "contact_strains_percent": [0.7, -4.4], "area_angstrom2": 98.1, "formula": "Cd42Pd23Se51Zr47", "electron_barrier_eV": -0.61, "hole_barrier_eV": 2.02, "interface_energy_J_per_m2": -0.29, "rough_electron_barrier_at_the_opposite_face_eV": 0.0, "depth_of_the_deepest_atom_whose_bonding_differs_from_the_bulks_angstrom": 4.2, "k_mesh": [4, 2, 1], "largest_force_eV_per_angstrom": 0.155, "relaxation_settled": true, "thickest_mixed_layer_angstrom": 3.1, "contact_atoms": 70, "contact_atoms_over_3.6_angstrom_from_the_semiconductors": 38, "structure_from_the_learned_potential": {"lattice_angstrom": [[-8.692, 0.0, 0.0], [2.173, -11.292, 0.0], [5.126, -4.354, 40.594]], "species": ["Pd", "Pd", "Zr", "Zr", "Zr", "Zr", "Zr", "Zr", "Zr", "Zr", "Pd", "Pd", "Se", "Pd", "Zr", "Pd", "Pd", "Zr", "Se", "Zr", "Zr", "Zr", "Zr", "Zr", "Se", "Se", "Se", "Cd", "Se", "Cd", "Zr", "Se", "Cd", "Cd", "Cd", "Cd", "Se", "Se", "Se", "Se", "Se", "Se", "Cd", "Cd", "Cd", "Cd", "Cd", "Cd", "Se", "Se", "Se", "Se", "Se", "Se", "Cd", "Cd", "Cd", "Cd", "Cd", "Cd", "Se", "Se", "Se", "Se", "Se", "Se", "Cd", "Cd", "Cd", "Cd", "Cd", "Cd", "Se", "Se", "Se", "Se", "Se", "Se", "Cd", "Cd", "Cd", "Cd", "Cd", "Cd", "Se", "Se", "Se", "Se", "Se", "Se", "Cd", "Cd", "Cd", "Cd", "Cd", "Cd", "Se", "Se", "Se", "Se", "Se", "Se", "Cd", "Cd", "Cd", "Cd", "Cd", "Cd", "Se", "Se", "Se", "Zr", "Se", "Se", "Se", "Se", "Zr", "Zr", "Zr", "Zr", "Pd", "Pd", "Zr", "Zr", "Pd", "Pd", "Se", "Pd", "Pd", "Zr", "Zr", "Zr", "Zr", "Zr", "Zr", "Zr", "Zr", "Pd", "Pd", "Zr", "Zr", "Zr", "Zr", "Pd", "Pd", "Pd", "Pd", "Zr", "Zr", "Zr", "Zr", "Zr", "Zr", "Zr", "Zr", "Pd", "Pd", "Pd", "Pd", "Zr", "Zr", "Zr", "Zr"], "cartesian_positions_angstrom": [[-6.714, -5.896, -17.538], [-1.761, -8.827, -17.35], [-4.51, -9.064, -17.258], [-1.841, -0.389, -17.192], [-0.868, -6.136, -17.097], [-4.896, -0.392, -17.117], [1.167, -8.626, -17.1], [-3.875, -5.934, -17.085], [0.037, -3.198, -17.093], [-5.614, -3.256, -17.098], [-2.778, -3.195, -16.865], [-7.734, -0.397, -16.851], [-5.51, -7.54, -15.246], [-0.98, -1.654, -15.049], [-0.967, -9.976, -14.978], [-3.725, -10.506, -14.897], [-4.488, -4.36, -14.823], [-7.103, -5.238, -14.837], [-0.11, -7.385, -14.73], [-1.705, -4.55, -14.568], [-6.935, -1.878, -14.557], [-6.516, -10.203, -14.5], [-2.899, -7.612, -14.487], [-3.7, -1.799, -14.434], [0.36, -3.649, -13.001], [-0.011, -11.14, -12.791], [-5.44, -1.47, -12.339], [-2.751, -9.972, -12.253], [-2.007, -6.28, -12.322], [-5.192, -4.118, -12.223], [-0.114, -8.353, -12.189], [-6.193, -8.921, -12.16], [-8.113, -0.474, -11.923], [-2.4, -3.198, -11.91], [-4.596, -6.804, -11.629], [-7.396, -5.77, -11.38], [0.033, -7.585, -9.463], [-6.571, -3.807, -9.407], [-8.654, -0.149, -9.33], [-2.237, -3.689, -9.316], [-2.185, -11.178, -9.471], [-4.346, -7.493, -9.109], [-6.504, -8.907, -8.44], [-0.072, -4.954, -8.377], [-2.161, -8.82, -8.372], [-4.418, -4.943, -8.366], [-6.404, -1.228, -8.409], [-2.268, -1.162, -8.413], [-6.519, -8.782, -5.757], [0.0, -5.018, -5.757], [-2.173, -8.782, -5.757], [-4.346, -5.018, -5.757], [-6.519, -1.255, -5.757], [-2.173, -1.255, -5.757], [-4.346, -7.528, -4.877], [-6.519, -3.764, -4.877], [0.0, -7.528, -4.877], [-2.173, -3.764, -4.877], [-4.346, 0.0, -4.877], [0.0, 0.0, -4.877], [-4.346, -7.528, -2.212], [-6.519, -3.764, -2.212], [0.0, -7.528, -2.212], [-2.173, -3.764, -2.212], [-4.346, 0.0, -2.212], [0.0, 0.0, -2.212], [-6.519, -8.782, -1.332], [0.0, -5.018, -1.332], [-2.173, -8.782, -1.332], [-4.346, -5.018, -1.332], [-6.519, -1.255, -1.332], [-2.173, -1.255, -1.332], [-6.519, -8.782, 1.332], [0.0, -5.018, 1.332], [-2.173, -8.782, 1.332], [-4.346, -5.018, 1.332], [-6.519, -1.255, 1.332], [-2.173, -1.255, 1.332], [-4.346, -7.528, 2.212], [-6.519, -3.764, 2.212], [0.0, -7.528, 2.212], [-2.173, -3.764, 2.212], [-4.346, 0.0, 2.212], [0.0, 0.0, 2.212], [-4.346, -7.528, 4.877], [-6.519, -3.764, 4.877], [0.0, -7.528, 4.877], [-2.173, -3.764, 4.877], [-4.346, 0.0, 4.877], [0.0, 0.0, 4.877], [-6.519, -8.782, 5.757], [0.0, -5.018, 5.757], [-2.173, -8.782, 5.757], [-4.346, -5.018, 5.757], [-6.519, -1.255, 5.757], [-2.173, -1.255, 5.757], [-6.481, -8.866, 8.416], [-0.042, -4.986, 8.44], [-2.01, -8.757, 8.702], [-4.51, -5.025, 8.446], [-6.559, -1.198, 8.405], [-2.068, -1.386, 8.412], [-4.243, -0.154, 9.033], [-4.352, -7.528, 9.175], [0.251, -7.408, 9.333], [-2.297, -3.963, 9.392], [-6.628, -3.652, 9.351], [-6.547, -11.32, 9.443], [-2.85, -11.202, 11.644], [-2.203, -5.874, 11.687], [-2.928, -2.616, 11.703], [-1.927, -8.596, 11.744], [-4.651, -8.2, 11.813], [-6.962, -3.506, 11.977], [0.669, -7.597, 12.082], [-0.098, -0.012, 12.136], [-0.038, -5.092, 13.243], [-4.833, -2.03, 13.435], [-4.503, -10.271, 13.597], [-1.615, -1.62, 13.726], [-2.589, -4.295, 13.728], [-1.636, -10.565, 13.8], [-3.737, -6.936, 13.89], [1.035, -9.628, 13.983], [-7.586, -1.861, 13.958], [-0.865, -7.683, 14.228], [-5.396, -4.798, 14.437], [-0.664, -3.361, 15.644], [-5.648, -0.504, 15.752], [-2.46, -9.011, 16.085], [-7.325, -6.263, 16.054], [-8.481, -0.46, 16.149], [-3.506, -3.328, 16.156], [-1.636, -5.927, 16.19], [-2.858, -0.327, 16.2], [-5.435, -8.866, 16.198], [-6.65, -3.168, 16.204], [0.425, -8.905, 16.522], [-4.477, -6.159, 16.529], [-4.302, -10.471, 18.575], [-5.486, -4.73, 18.665], [-0.541, -7.522, 18.684], [-1.603, -2.012, 18.479], [-6.416, -7.417, 18.478], [-7.487, -1.892, 18.698], [-2.676, -4.745, 18.595], [-1.456, -10.204, 18.59], [-4.661, -1.776, 18.555], [-3.568, -7.485, 18.652], [1.363, -10.27, 18.664], [0.215, -4.626, 18.523], [-2.522, -8.982, 20.984], [-3.503, -3.371, 21.023], [-7.34, -6.223, 21.031], [-8.432, -0.499, 21.012], [-4.5, -6.108, 20.994], [-5.596, -0.489, 21.112], [-0.627, -3.231, 20.911], [0.301, -9.047, 21.076], [-2.746, -0.466, 20.917], [-1.68, -5.975, 21.11], [-5.542, -8.835, 21.069], [-6.532, -3.215, 21.04]]}, "structure_relaxed_in_r2scan": {"lattice_angstrom": [[-8.692, 0.0, 0.0], [2.173, -11.292, 0.0], [5.168, -4.366, 40.619]], "species": ["Pd", "Pd", "Zr", "Zr", "Zr", "Zr", "Zr", "Zr", "Zr", "Zr", "Pd", "Pd", "Se", "Pd", "Zr", "Pd", "Pd", "Zr", "Se", "Zr", "Zr", "Zr", "Zr", "Zr", "Se", "Se", "Se", "Cd", "Se", "Cd", "Zr", "Se", "Cd", "Cd", "Cd", "Cd", "Se", "Se", "Se", "Se", "Se", "Se", "Cd", "Cd", "Cd", "Cd", "Cd", "Cd", "Se", "Se", "Se", "Se", "Se", "Se", "Cd", "Cd", "Cd", "Cd", "Cd", "Cd", "Se", "Se", "Se", "Se", "Se", "Se", "Cd", "Cd", "Cd", "Cd", "Cd", "Cd", "Se", "Se", "Se", "Se", "Se", "Se", "Cd", "Cd", "Cd", "Cd", "Cd", "Cd", "Se", "Se", "Se", "Se", "Se", "Se", "Cd", "Cd", "Cd", "Cd", "Cd", "Cd", "Se", "Se", "Se", "Se", "Se", "Se", "Cd", "Cd", "Cd", "Cd", "Cd", "Cd", "Se", "Se", "Se", "Zr", "Se", "Se", "Se", "Se", "Zr", "Zr", "Zr", "Zr", "Pd", "Pd", "Zr", "Zr", "Pd", "Pd", "Se", "Pd", "Pd", "Zr", "Zr", "Zr", "Zr", "Zr", "Zr", "Zr", "Zr", "Pd", "Pd", "Zr", "Zr", "Zr", "Zr", "Pd", "Pd", "Pd", "Pd", "Zr", "Zr", "Zr", "Zr", "Zr", "Zr", "Zr", "Zr", "Pd", "Pd", "Pd", "Pd", "Zr", "Zr", "Zr", "Zr"], "cartesian_positions_angstrom": [[-6.741, -5.879, -17.548], [-1.752, -8.843, -17.476], [-4.539, -9.048, -17.257], [-1.828, -0.353, -17.146], [-0.904, -6.136, -17.077], [-4.904, -0.335, -17.185], [1.165, -8.6, -17.131], [-3.946, -5.868, -17.05], [0.047, -3.185, -17.099], [-5.59, -3.21, -17.183], [-2.737, -3.12, -16.91], [-7.746, -0.449, -16.906], [-5.48, -7.546, -15.158], [-0.912, -1.702, -15.005], [-1.058, -9.88, -15.063], [-3.813, -10.512, -14.953], [-4.464, -4.241, -14.878], [-7.043, -5.214, -14.902], [-0.076, -7.37, -14.728], [-1.707, -4.481, -14.566], [-6.858, -1.83, -14.586], [-6.572, -10.152, -14.496], [-2.852, -7.503, -14.47], [-3.679, -1.687, -14.524], [0.425, -3.639, -13.098], [-0.118, -10.987, -12.839], [-5.352, -1.55, -12.335], [-3.009, -9.919, -12.396], [-1.908, -6.112, -12.304], [-5.043, -4.33, -12.255], [-0.323, -8.311, -12.097], [-6.455, -8.901, -12.092], [-8.071, -0.458, -11.995], [-2.411, -3.003, -11.954], [-4.353, -7.22, -11.678], [-7.254, -5.895, -11.6], [-0.035, -7.59, -9.428], [-6.579, -3.828, -9.431], [-8.627, -0.168, -9.344], [-2.23, -3.692, -9.338], [-2.168, -11.236, -9.428], [-4.383, -7.488, -9.048], [-6.547, -8.934, -8.477], [-0.058, -4.964, -8.422], [-2.222, -8.863, -8.388], [-4.424, -4.913, -8.394], [-6.393, -1.3, -8.437], [-2.234, -1.181, -8.424], [-6.519, -8.782, -5.757], [0.0, -5.018, -5.757], [-2.173, -8.782, -5.757], [-4.346, -5.018, -5.757], [-6.519, -1.255, -5.757], [-2.173, -1.255, -5.757], [-4.346, -7.528, -4.877], [-6.519, -3.764, -4.877], [0.0, -7.528, -4.877], [-2.173, -3.764, -4.877], [-4.346, 0.0, -4.877], [0.0, 0.0, -4.877], [-4.346, -7.528, -2.212], [-6.519, -3.764, -2.212], [0.0, -7.528, -2.212], [-2.173, -3.764, -2.212], [-4.346, 0.0, -2.212], [0.0, 0.0, -2.212], [-6.519, -8.782, -1.332], [0.0, -5.018, -1.332], [-2.173, -8.782, -1.332], [-4.346, -5.018, -1.332], [-6.519, -1.255, -1.332], [-2.173, -1.255, -1.332], [-6.519, -8.782, 1.332], [0.0, -5.018, 1.332], [-2.173, -8.782, 1.332], [-4.346, -5.018, 1.332], [-6.519, -1.255, 1.332], [-2.173, -1.255, 1.332], [-4.346, -7.528, 2.212], [-6.519, -3.764, 2.212], [0.0, -7.528, 2.212], [-2.173, -3.764, 2.212], [-4.346, 0.0, 2.212], [0.0, 0.0, 2.212], [-4.346, -7.528, 4.877], [-6.519, -3.764, 4.877], [0.0, -7.528, 4.877], [-2.173, -3.764, 4.877], [-4.346, 0.0, 4.877], [0.0, 0.0, 4.877], [-6.519, -8.782, 5.757], [0.0, -5.018, 5.757], [-2.173, -8.782, 5.757], [-4.346, -5.018, 5.757], [-6.519, -1.255, 5.757], [-2.173, -1.255, 5.757], [-6.443, -8.853, 8.393], [-0.064, -5.012, 8.412], [-2.033, -8.781, 8.605], [-4.511, -5.029, 8.43], [-6.594, -1.25, 8.386], [-2.104, -1.372, 8.396], [-4.298, -0.151, 9.051], [-4.314, -7.52, 9.262], [0.221, -7.458, 9.298], [-2.298, -3.93, 9.387], [-6.643, -3.712, 9.383], [-6.562, -11.307, 9.411], [-2.916, -11.201, 11.624], [-2.233, -5.89, 11.598], [-2.959, -2.601, 11.718], [-1.98, -8.593, 11.788], [-4.696, -8.153, 11.86], [-7.112, -3.516, 11.965], [0.613, -7.715, 12.022], [-0.159, 0.008, 12.085], [-0.139, -5.214, 13.205], [-4.845, -2.011, 13.452], [-4.55, -10.288, 13.61], [-1.578, -1.645, 13.735], [-2.613, -4.266, 13.669], [-1.67, -10.574, 13.826], [-3.698, -6.856, 13.921], [0.951, -9.681, 13.987], [-7.531, -1.783, 13.957], [-0.863, -7.696, 14.297], [-5.4, -4.666, 14.542], [-0.56, -3.49, 15.582], [-5.69, -0.415, 15.747], [-2.472, -8.989, 16.083], [-7.268, -6.154, 16.157], [-8.522, -0.399, 16.169], [-3.431, -3.341, 16.198], [-1.583, -5.948, 16.235], [-2.906, -0.296, 16.227], [-5.457, -8.836, 16.223], [-6.682, -3.005, 16.361], [0.474, -8.862, 16.534], [-4.447, -6.263, 16.543], [-4.28, -10.494, 18.557], [-5.43, -4.729, 18.68], [-0.51, -7.515, 18.714], [-1.562, -1.998, 18.503], [-6.38, -7.403, 18.516], [-7.425, -1.845, 18.816], [-2.675, -4.781, 18.571], [-1.434, -10.174, 18.648], [-4.594, -1.77, 18.612], [-3.544, -7.505, 18.681], [1.375, -10.26, 18.666], [0.236, -4.59, 18.611], [-2.496, -8.997, 21.009], [-3.416, -3.402, 21.013], [-7.274, -6.221, 21.035], [-8.444, -0.448, 21.059], [-4.449, -6.121, 21.093], [-5.632, -0.475, 21.079], [-0.512, -3.145, 20.984], [0.306, -9.051, 21.05], [-2.733, -0.473, 20.942], [-1.625, -5.98, 21.093], [-5.503, -8.842, 21.091], [-6.435, -3.232, 21.046]]}}, {"contact_face": "(103)", "contact_strains_percent": [4.4, -4.2], "area_angstrom2": 98.1, "formula": "Cd42Pd23Se51Zr48", "electron_barrier_eV": -0.55, "hole_barrier_eV": 1.96, "interface_energy_J_per_m2": -0.47, "rough_electron_barrier_at_the_opposite_face_eV": -0.04, "k_mesh": [4, 2, 1], "largest_force_eV_per_angstrom": 0.11, "relaxation_settled": true, "thickest_mixed_layer_angstrom": 0.8, "contact_atoms": 71, "contact_atoms_over_3.6_angstrom_from_the_semiconductors": 43, "structure_from_the_learned_potential": {"lattice_angstrom": [[-8.692, 0.0, 0.0], [2.173, -11.292, 0.0], [-2.69, 2.449, 41.186]], "species": ["Pd", "Zr", "Zr", "Pd", "Zr", "Zr", "Zr", "Zr", "Zr", "Pd", "Zr", "Pd", "Se", "Zr", "Pd", "Pd", "Zr", "Se", "Pd", "Zr", "Zr", "Zr", "Zr", "Zr", "Se", "Se", "Se", "Se", "Se", "Se", "Cd", "Cd", "Cd", "Cd", "Cd", "Cd", "Se", "Se", "Se", "Se", "Se", "Se", "Cd", "Cd", "Cd", "Cd", "Cd", "Cd", "Se", "Se", "Se", "Se", "Se", "Se", "Cd", "Cd", "Cd", "Cd", "Cd", "Cd", "Se", "Se", "Se", "Se", "Se", "Se", "Cd", "Cd", "Cd", "Cd", "Cd", "Cd", "Se", "Se", "Se", "Se", "Se", "Se", "Cd", "Cd", "Cd", "Cd", "Cd", "Cd", "Se", "Se", "Se", "Se", "Se", "Se", "Cd", "Cd", "Cd", "Cd", "Cd", "Cd", "Se", "Se", "Se", "Se", "Se", "Se", "Cd", "Cd", "Cd", "Cd", "Cd", "Cd", "Se", "Zr", "Se", "Se", "Se", "Se", "Se", "Se", "Zr", "Zr", "Zr", "Zr", "Zr", "Zr", "Zr", "Pd", "Pd", "Zr", "Pd", "Pd", "Pd", "Zr", "Pd", "Zr", "Zr", "Pd", "Zr", "Zr", "Pd", "Zr", "Zr", "Zr", "Zr", "Zr", "Zr", "Zr", "Pd", "Pd", "Pd", "Pd", "Zr", "Zr", "Zr", "Zr", "Zr", "Zr", "Zr", "Zr", "Pd", "Pd", "Pd", "Pd", "Zr", "Zr", "Zr", "Zr"], "cartesian_positions_angstrom": [[-3.692, -3.014, -17.649], [0.57, -5.679, -17.448], [-6.472, -2.845, -17.494], [-5.301, -5.776, -17.528], [-2.91, -11.301, -17.341], [-4.221, -8.501, -17.503], [-2.524, -5.552, -17.379], [-1.155, -8.301, -17.136], [-5.959, -11.244, -17.353], [-7.022, -8.33, -17.2], [-0.815, -2.72, -17.098], [-0.105, -10.85, -17.0], [-7.579, -4.157, -15.26], [-3.443, -1.543, -15.26], [-3.603, -7.102, -15.347], [-5.318, -9.609, -15.209], [-4.86, -4.292, -15.068], [-2.198, -3.911, -15.02], [-0.741, -0.57, -14.9], [-2.518, -9.609, -14.713], [-6.391, -6.699, -14.794], [-6.76, -1.239, -14.686], [0.654, -9.103, -14.4], [-1.03, -6.296, -14.513], [-0.594, -11.206, -13.31], [-4.955, -2.488, -13.058], [-4.288, -6.075, -13.123], [-4.156, -10.53, -12.821], [-1.425, -8.165, -12.711], [0.067, -1.98, -12.751], [-1.345, -4.301, -12.084], [-6.913, -4.074, -11.87], [-5.667, -8.253, -12.112], [0.639, -6.666, -11.888], [1.809, -10.823, -11.756], [-4.476, -0.352, -11.3], [-2.185, -3.839, -9.531], [-4.41, -7.587, -9.592], [-6.486, -3.746, -9.278], [0.056, -7.425, -9.35], [2.11, -11.212, -9.179], [-4.298, 0.007, -8.842], [-6.489, -8.648, -8.359], [-0.022, -4.958, -8.386], [-2.206, -8.594, -8.458], [-4.327, -5.141, -8.461], [-6.614, -1.254, -8.381], [-2.078, -1.447, -8.384], [-6.519, -8.782, -5.757], [0.0, -5.018, -5.757], [-2.173, -8.782, -5.757], [-4.346, -5.018, -5.757], [-6.519, -1.255, -5.757], [-2.173, -1.255, -5.757], [-4.346, -7.528, -4.877], [-6.519, -3.764, -4.877], [0.0, -7.528, -4.877], [-2.173, -3.764, -4.877], [-4.346, 0.0, -4.877], [0.0, 0.0, -4.877], [-4.346, -7.528, -2.212], [-6.519, -3.764, -2.212], [0.0, -7.528, -2.212], [-2.173, -3.764, -2.212], [-4.346, 0.0, -2.212], [0.0, 0.0, -2.212], [-6.519, -8.782, -1.332], [0.0, -5.018, -1.332], [-2.173, -8.782, -1.332], [-4.346, -5.018, -1.332], [-6.519, -1.255, -1.332], [-2.173, -1.255, -1.332], [-6.519, -8.782, 1.332], [0.0, -5.018, 1.332], [-2.173, -8.782, 1.332], [-4.346, -5.018, 1.332], [-6.519, -1.255, 1.332], [-2.173, -1.255, 1.332], [-4.346, -7.528, 2.212], [-6.519, -3.764, 2.212], [0.0, -7.528, 2.212], [-2.173, -3.764, 2.212], [-4.346, 0.0, 2.212], [0.0, 0.0, 2.212], [-4.346, -7.528, 4.877], [-6.519, -3.764, 4.877], [0.0, -7.528, 4.877], [-2.173, -3.764, 4.877], [-4.346, 0.0, 4.877], [0.0, 0.0, 4.877], [-6.519, -8.782, 5.757], [0.0, -5.018, 5.757], [-2.173, -8.782, 5.757], [-4.346, -5.018, 5.757], [-6.519, -1.255, 5.757], [-2.173, -1.255, 5.757], [-6.493, -8.753, 8.419], [0.057, -5.036, 8.482], [-2.15, -8.823, 8.416], [-4.35, -5.052, 8.512], [-6.543, -1.31, 8.508], [-2.216, -1.351, 8.394], [2.083, -11.283, 9.034], [-2.149, -11.332, 9.195], [-2.14, -3.851, 9.297], [-4.296, -7.563, 9.305], [0.008, -7.548, 9.262], [-6.483, -3.846, 9.538], [-0.385, -0.062, 11.754], [-4.326, -11.002, 11.97], [-0.155, -8.193, 11.89], [-4.115, -8.291, 11.938], [-2.07, -3.434, 11.94], [-5.901, -2.403, 12.039], [-3.842, 0.089, 11.98], [-6.861, -5.417, 12.079], [-2.094, -1.22, 13.562], [-4.077, -3.867, 13.665], [-1.873, -9.167, 13.72], [1.476, -9.414, 13.698], [-5.458, -6.719, 13.852], [-0.007, -6.468, 13.848], [-7.242, -3.549, 14.012], [-8.145, -0.679, 14.312], [-1.256, -3.942, 14.323], [-5.199, -0.837, 14.246], [-2.788, -6.416, 14.368], [-4.558, -9.492, 14.438], [-0.949, -7.919, 16.14], [-0.659, -2.217, 16.424], [0.584, -5.13, 16.241], [0.008, -10.642, 16.184], [-3.859, -7.756, 16.552], [-6.543, -2.195, 16.416], [-2.287, -5.013, 16.567], [-3.645, -2.174, 16.312], [-2.738, -10.383, 16.53], [-5.581, -10.643, 16.573], [-5.342, -4.903, 16.423], [-6.927, -7.793, 16.391], [-2.062, -9.05, 18.89], [-5.873, -0.551, 18.854], [-7.617, -3.491, 18.726], [-0.551, -6.33, 18.774], [-4.813, -3.218, 18.769], [-6.443, -6.194, 18.712], [0.724, -9.188, 18.617], [-3.085, -0.525, 18.635], [-0.324, -0.593, 19.042], [-2.014, -3.374, 19.106], [-3.612, -6.204, 19.17], [-5.146, -9.019, 19.128], [-0.157, -10.442, 21.233], [-3.949, -1.81, 21.326], [-5.578, -4.737, 21.156], [-7.23, -7.676, 21.121], [-2.781, -4.821, 21.583], [-4.402, -7.442, 21.684], [-5.953, -10.529, 21.394], [-1.061, -2.074, 21.419], [-7.001, -1.956, 21.304], [0.029, -4.802, 21.349], [-1.601, -7.498, 21.544], [-3.183, -10.21, 21.652]]}, "structure_relaxed_in_r2scan": {"lattice_angstrom": [[-8.692, 0.0, 0.0], [2.173, -11.292, 0.0], [-2.699, 2.461, 41.169]], "species": ["Pd", "Zr", "Zr", "Pd", "Zr", "Zr", "Zr", "Zr", "Zr", "Pd", "Zr", "Pd", "Se", "Zr", "Pd", "Pd", "Zr", "Se", "Pd", "Zr", "Zr", "Zr", "Zr", "Zr", "Se", "Se", "Se", "Se", "Se", "Se", "Cd", "Cd", "Cd", "Cd", "Cd", "Cd", "Se", "Se", "Se", "Se", "Se", "Se", "Cd", "Cd", "Cd", "Cd", "Cd", "Cd", "Se", "Se", "Se", "Se", "Se", "Se", "Cd", "Cd", "Cd", "Cd", "Cd", "Cd", "Se", "Se", "Se", "Se", "Se", "Se", "Cd", "Cd", "Cd", "Cd", "Cd", "Cd", "Se", "Se", "Se", "Se", "Se", "Se", "Cd", "Cd", "Cd", "Cd", "Cd", "Cd", "Se", "Se", "Se", "Se", "Se", "Se", "Cd", "Cd", "Cd", "Cd", "Cd", "Cd", "Se", "Se", "Se", "Se", "Se", "Se", "Cd", "Cd", "Cd", "Cd", "Cd", "Cd", "Se", "Zr", "Se", "Se", "Se", "Se", "Se", "Se", "Zr", "Zr", "Zr", "Zr", "Zr", "Zr", "Zr", "Pd", "Pd", "Zr", "Pd", "Pd", "Pd", "Zr", "Pd", "Zr", "Zr", "Pd", "Zr", "Zr", "Pd", "Zr", "Zr", "Zr", "Zr", "Zr", "Zr", "Zr", "Pd", "Pd", "Pd", "Pd", "Zr", "Zr", "Zr", "Zr", "Zr", "Zr", "Zr", "Zr", "Pd", "Pd", "Pd", "Pd", "Zr", "Zr", "Zr", "Zr"], "cartesian_positions_angstrom": [[-3.7, -3.033, -17.64], [0.583, -5.69, -17.46], [-6.522, -2.812, -17.475], [-5.286, -5.813, -17.509], [-2.921, -11.303, -17.379], [-4.195, -8.493, -17.543], [-2.528, -5.576, -17.378], [-1.144, -8.341, -17.155], [-5.972, -11.22, -17.358], [-6.997, -8.358, -17.202], [-0.874, -2.687, -17.15], [-0.105, -10.856, -16.934], [-7.622, -4.116, -15.261], [-3.444, -1.49, -15.239], [-3.555, -7.158, -15.339], [-5.289, -9.582, -15.241], [-4.891, -4.234, -15.098], [-2.216, -3.907, -15.034], [-0.709, -0.573, -14.88], [-2.49, -9.653, -14.761], [-6.401, -6.651, -14.812], [-6.745, -1.203, -14.71], [0.678, -9.141, -14.447], [-1.029, -6.307, -14.536], [-0.585, -11.22, -13.244], [-4.941, -2.438, -13.062], [-4.364, -6.013, -13.127], [-4.162, -10.475, -12.854], [-1.438, -8.153, -12.735], [0.094, -1.994, -12.72], [-1.333, -4.338, -12.099], [-6.861, -4.125, -11.998], [-5.693, -8.267, -12.195], [0.628, -6.688, -11.9], [1.818, -10.82, -11.746], [-4.532, -0.322, -11.301], [-2.183, -3.836, -9.499], [-4.401, -7.575, -9.57], [-6.486, -3.767, -9.324], [0.053, -7.444, -9.32], [2.112, -11.225, -9.148], [-4.315, 0.01, -8.824], [-6.48, -8.657, -8.377], [-0.011, -4.959, -8.408], [-2.212, -8.592, -8.476], [-4.331, -5.129, -8.486], [-6.614, -1.293, -8.409], [-2.096, -1.441, -8.405], [-6.519, -8.782, -5.757], [0.0, -5.018, -5.757], [-2.173, -8.782, -5.757], [-4.346, -5.018, -5.757], [-6.519, -1.255, -5.757], [-2.173, -1.255, -5.757], [-4.346, -7.528, -4.877], [-6.519, -3.764, -4.877], [0.0, -7.528, -4.877], [-2.173, -3.764, -4.877], [-4.346, 0.0, -4.877], [0.0, 0.0, -4.877], [-4.346, -7.528, -2.212], [-6.519, -3.764, -2.212], [0.0, -7.528, -2.212], [-2.173, -3.764, -2.212], [-4.346, 0.0, -2.212], [0.0, 0.0, -2.212], [-6.519, -8.782, -1.332], [0.0, -5.018, -1.332], [-2.173, -8.782, -1.332], [-4.346, -5.018, -1.332], [-6.519, -1.255, -1.332], [-2.173, -1.255, -1.332], [-6.519, -8.782, 1.332], [0.0, -5.018, 1.332], [-2.173, -8.782, 1.332], [-4.346, -5.018, 1.332], [-6.519, -1.255, 1.332], [-2.173, -1.255, 1.332], [-4.346, -7.528, 2.212], [-6.519, -3.764, 2.212], [0.0, -7.528, 2.212], [-2.173, -3.764, 2.212], [-4.346, 0.0, 2.212], [0.0, 0.0, 2.212], [-4.346, -7.528, 4.877], [-6.519, -3.764, 4.877], [0.0, -7.528, 4.877], [-2.173, -3.764, 4.877], [-4.346, 0.0, 4.877], [0.0, 0.0, 4.877], [-6.519, -8.782, 5.757], [0.0, -5.018, 5.757], [-2.173, -8.782, 5.757], [-4.346, -5.018, 5.757], [-6.519, -1.255, 5.757], [-2.173, -1.255, 5.757], [-6.49, -8.733, 8.393], [0.074, -5.018, 8.465], [-2.129, -8.821, 8.394], [-4.333, -5.048, 8.477], [-6.538, -1.293, 8.479], [-2.217, -1.324, 8.374], [2.095, -11.264, 9.07], [-2.146, -11.323, 9.272], [-2.13, -3.826, 9.314], [-4.278, -7.556, 9.312], [0.016, -7.535, 9.278], [-6.459, -3.841, 9.556], [-0.432, -0.072, 11.745], [-4.381, -11.064, 11.896], [-0.208, -8.164, 11.897], [-4.154, -8.339, 11.88], [-2.052, -3.442, 11.931], [-5.923, -2.429, 11.955], [-3.866, 0.108, 12.03], [-6.837, -5.468, 12.113], [-2.1, -1.237, 13.61], [-4.004, -3.889, 13.695], [-1.94, -9.096, 13.711], [1.486, -9.428, 13.672], [-5.373, -6.765, 13.866], [0.025, -6.436, 13.905], [-7.193, -3.557, 14.036], [-8.173, -0.734, 14.355], [-1.196, -3.89, 14.356], [-5.263, -0.876, 14.216], [-2.763, -6.408, 14.417], [-4.564, -9.501, 14.425], [-0.898, -7.978, 16.076], [-0.642, -2.211, 16.462], [0.63, -5.164, 16.251], [0.038, -10.651, 16.169], [-3.824, -7.773, 16.571], [-6.532, -2.193, 16.449], [-2.272, -4.98, 16.602], [-3.644, -2.174, 16.323], [-2.747, -10.399, 16.523], [-5.567, -10.632, 16.561], [-5.314, -4.91, 16.399], [-6.893, -7.786, 16.4], [-2.08, -9.054, 18.893], [-5.875, -0.573, 18.86], [-7.634, -3.473, 18.728], [-0.576, -6.299, 18.769], [-4.834, -3.278, 18.746], [-6.456, -6.122, 18.702], [0.701, -9.185, 18.55], [-3.099, -0.54, 18.581], [-0.349, -0.55, 19.061], [-2.037, -3.324, 19.137], [-3.628, -6.192, 19.186], [-5.147, -9.025, 19.142], [-0.182, -10.417, 21.199], [-3.962, -1.823, 21.293], [-5.562, -4.747, 21.132], [-7.245, -7.647, 21.059], [-2.752, -4.841, 21.59], [-4.408, -7.441, 21.685], [-5.975, -10.544, 21.424], [-1.049, -2.058, 21.426], [-7.01, -1.947, 21.331], [0.046, -4.777, 21.333], [-1.612, -7.495, 21.532], [-3.192, -10.227, 21.623]]}}, {"contact_face": "(103)", "contact_strains_percent": [-0.3, -6.4], "area_angstrom2": 114.5, "formula": "Cd49Pd27Se57Zr58", "electron_barrier_eV": -0.38, "hole_barrier_eV": 1.8, "interface_energy_J_per_m2": -0.4, "rough_electron_barrier_at_the_opposite_face_eV": -0.24, "k_mesh": [4, 2, 1], "largest_force_eV_per_angstrom": 0.082, "relaxation_settled": true, "thickest_mixed_layer_angstrom": 3.7, "contact_atoms": 85, "contact_atoms_over_3.6_angstrom_from_the_semiconductors": 48, "structure_from_the_learned_potential": {"lattice_angstrom": [[0.0, 7.528, 0.0], [-15.211, -3.764, 0.0], [-5.96, -1.043, 40.915]], "species": ["Pd", "Zr", "Pd", "Zr", "Zr", "Zr", "Zr", "Zr", "Zr", "Zr", "Zr", "Pd", "Pd", "Zr", "Pd", "Se", "Se", "Pd", "Zr", "Se", "Zr", "Cd", "Zr", "Zr", "Zr", "Zr", "Zr", "Pd", "Pd", "Cd", "Se", "Se", "Se", "Zr", "Zr", "Cd", "Cd", "Cd", "Cd", "Se", "Cd", "Se", "Se", "Se", "Se", "Se", "Se", "Se", "Cd", "Cd", "Cd", "Cd", "Cd", "Cd", "Cd", "Se", "Se", "Se", "Se", "Se", "Se", "Se", "Cd", "Cd", "Cd", "Cd", "Cd", "Cd", "Cd", "Se", "Se", "Se", "Se", "Se", "Se", "Se", "Cd", "Cd", "Cd", "Cd", "Cd", "Cd", "Cd", "Se", "Se", "Se", "Se", "Se", "Se", "Se", "Cd", "Cd", "Cd", "Cd", "Cd", "Cd", "Cd", "Se", "Se", "Se", "Se", "Se", "Se", "Se", "Cd", "Cd", "Cd", "Cd", "Cd", "Cd", "Cd", "Se", "Se", "Se", "Se", "Se", "Se", "Se", "Cd", "Cd", "Cd", "Cd", "Cd", "Cd", "Cd", "Se", "Se", "Se", "Se", "Se", "Se", "Se", "Se", "Zr", "Zr", "Zr", "Zr", "Zr", "Zr", "Zr", "Zr", "Zr", "Pd", "Pd", "Pd", "Pd", "Pd", "Pd", "Pd", "Pd", "Zr", "Pd", "Zr", "Zr", "Zr", "Zr", "Zr", "Zr", "Zr", "Zr", "Zr", "Zr", "Zr", "Zr", "Zr", "Zr", "Pd", "Pd", "Pd", "Pd", "Pd", "Zr", "Zr", "Zr", "Zr", "Zr", "Zr", "Zr", "Zr", "Zr", "Zr", "Pd", "Pd", "Pd", "Pd", "Pd", "Zr", "Zr", "Zr", "Zr", "Zr"], "cartesian_positions_angstrom": [[-8.523, 4.687, -17.34], [-3.746, 5.224, -17.218], [-11.504, -2.065, -17.378], [-12.524, 0.585, -17.102], [-9.518, -0.228, -17.024], [-6.424, -0.839, -16.983], [-4.573, 1.979, -17.226], [-10.489, 2.735, -17.081], [-0.325, 5.186, -16.867], [-13.484, 3.574, -17.061], [-1.514, 0.438, -16.959], [-2.019, 3.116, -17.074], [-14.478, -1.363, -16.94], [-7.637, 2.078, -16.53], [-6.046, 4.063, -15.823], [-3.959, -0.17, -15.725], [-7.841, -0.124, -14.795], [-15.099, -3.346, -14.806], [-9.003, 4.905, -14.618], [-11.498, 3.547, -14.665], [-12.376, -1.347, -14.628], [-3.56, 3.482, -14.703], [-13.612, 1.785, -14.392], [-2.005, 5.976, -14.304], [-0.495, 3.098, -14.379], [-10.231, 1.106, -14.22], [-5.548, 1.252, -14.161], [-2.433, 1.139, -13.659], [-7.781, 2.83, -13.473], [-5.544, 5.364, -13.495], [-10.39, -1.266, -12.675], [-13.955, -2.169, -12.663], [-0.199, 5.016, -12.399], [-8.033, -0.03, -12.115], [-0.616, 0.027, -11.946], [-2.684, 3.298, -11.977], [-3.863, -0.431, -11.888], [-12.271, 0.787, -11.854], [-9.997, 2.864, -11.785], [-6.119, 1.729, -11.673], [-7.308, 4.572, -11.424], [-8.695, 0.055, -9.445], [-13.004, 0.003, -9.395], [-10.88, 3.785, -9.423], [-2.239, 3.682, -9.39], [-0.027, -0.038, -9.323], [-4.275, -0.061, -9.274], [-6.58, 3.868, -9.004], [-15.226, -1.238, -8.43], [-10.846, -1.243, -8.423], [-12.967, 2.466, -8.398], [-6.523, -1.105, -8.361], [-8.775, 2.545, -8.363], [-2.188, 6.156, -8.369], [-4.382, 2.461, -8.399], [-15.211, -1.255, -5.757], [-10.865, -1.255, -5.757], [-13.038, 2.509, -5.757], [-6.519, -1.255, -5.757], [-8.692, 2.509, -5.757], [-2.173, 6.273, -5.757], [-4.346, 2.509, -5.757], [-13.038, 0.0, -4.877], [-8.692, 0.0, -4.877], [-10.865, 3.764, -4.877], [-4.346, 0.0, -4.877], [-6.519, 3.764, -4.877], [0.0, 0.0, -4.877], [-2.173, 3.764, -4.877], [-13.038, 0.0, -2.212], [-8.692, 0.0, -2.212], [-10.865, 3.764, -2.212], [-4.346, 0.0, -2.212], [-6.519, 3.764, -2.212], [0.0, 0.0, -2.212], [-2.173, 3.764, -2.212], [-15.211, -1.255, -1.332], [-10.865, -1.255, -1.332], [-13.038, 2.509, -1.332], [-6.519, -1.255, -1.332], [-8.692, 2.509, -1.332], [-2.173, 6.273, -1.332], [-4.346, 2.509, -1.332], [-15.211, -1.255, 1.332], [-10.865, -1.255, 1.332], [-13.038, 2.509, 1.332], [-6.519, -1.255, 1.332], [-8.692, 2.509, 1.332], [-2.173, 6.273, 1.332], [-4.346, 2.509, 1.332], [-13.038, 0.0, 2.212], [-8.692, 0.0, 2.212], [-10.865, 3.764, 2.212], [-4.346, 0.0, 2.212], [-6.519, 3.764, 2.212], [0.0, 0.0, 2.212], [-2.173, 3.764, 2.212], [-13.038, 0.0, 4.877], [-8.692, 0.0, 4.877], [-10.865, 3.764, 4.877], [-4.346, 0.0, 4.877], [-6.519, 3.764, 4.877], [0.0, 0.0, 4.877], [-2.173, 3.764, 4.877], [-15.211, -1.255, 5.757], [-10.865, -1.255, 5.757], [-13.038, 2.509, 5.757], [-6.519, -1.255, 5.757], [-8.692, 2.509, 5.757], [-2.173, 6.273, 5.757], [-4.346, 2.509, 5.757], [-15.255, -1.204, 8.454], [-10.919, -1.279, 8.385], [-13.05, 2.551, 8.43], [-6.499, -1.419, 8.434], [-8.664, 2.517, 8.436], [-2.211, 6.33, 8.451], [-4.224, 2.428, 8.556], [-8.671, -0.038, 8.958], [-13.06, 0.022, 9.153], [-10.846, 3.754, 9.247], [-0.025, 7.562, 9.223], [-2.142, 3.875, 9.4], [-4.429, -0.093, 9.43], [-6.428, 3.605, 9.403], [-8.859, -0.544, 11.577], [-6.45, 2.305, 11.869], [-12.886, 0.434, 11.866], [-10.972, 3.994, 11.926], [-4.82, 6.225, 11.978], [-15.111, -3.378, 11.915], [-1.539, 4.66, 12.049], [-2.934, 1.803, 13.04], [-0.417, 2.571, 13.342], [-10.728, -1.183, 13.386], [-4.014, 4.137, 13.589], [-7.322, 5.788, 13.42], [-2.336, 6.833, 13.546], [-8.404, 1.194, 13.52], [-5.222, 0.624, 13.785], [-11.535, 1.982, 13.56], [-14.691, 2.137, 13.532], [-12.988, 4.455, 13.775], [-9.378, 3.896, 14.033], [-6.538, 3.266, 14.183], [-13.309, -0.277, 14.274], [-6.984, 0.824, 15.957], [-13.145, 2.361, 15.864], [-9.999, 1.691, 15.878], [-0.856, 6.863, 15.976], [-11.173, 4.331, 16.122], [-4.0, 0.115, 16.358], [-2.122, 1.997, 15.872], [-14.216, -2.489, 16.139], [-9.0, -1.013, 16.047], [-5.854, 5.722, 16.115], [-5.015, 2.854, 16.426], [-8.023, 3.63, 16.347], [-2.835, 4.98, 16.281], [-15.167, 0.4, 16.343], [-11.945, -0.216, 16.473], [-2.363, -0.131, 18.596], [-5.476, 0.699, 18.698], [-8.462, 1.401, 18.52], [-11.544, 2.212, 18.618], [-14.482, 2.905, 18.656], [-4.448, 5.559, 18.598], [-7.438, -1.253, 18.479], [-10.485, -0.458, 18.869], [-13.571, 0.189, 18.802], [-1.244, 4.794, 18.995], [-3.301, 2.878, 18.864], [-6.416, 3.686, 19.064], [-9.46, 4.415, 18.844], [-12.514, -2.412, 18.895], [-0.36, 2.055, 18.799], [-2.885, 5.351, 21.194], [-5.916, 6.137, 21.234], [-8.917, -0.732, 21.166], [-12.0, 0.068, 21.246], [-14.888, 0.823, 21.347], [-4.934, 3.486, 21.574], [-7.859, 4.232, 21.669], [-10.91, 4.976, 21.264], [-13.914, -1.965, 21.415], [-1.716, 2.748, 21.384], [-3.797, 0.82, 21.282], [-6.841, 1.486, 21.406], [-9.78, 2.19, 21.076], [-12.642, 2.981, 21.722], [-0.73, 7.497, 21.227]]}, "structure_relaxed_in_r2scan": {"lattice_angstrom": [[0.0, 7.528, 0.0], [-15.211, -3.764, 0.0], [-5.918, -0.915, 40.931]], "species": ["Pd", "Zr", "Pd", "Zr", "Zr", "Zr", "Zr", "Zr", "Zr", "Zr", "Zr", "Pd", "Pd", "Zr", "Pd", "Se", "Se", "Pd", "Zr", "Se", "Zr", "Cd", "Zr", "Zr", "Zr", "Zr", "Zr", "Pd", "Pd", "Cd", "Se", "Se", "Se", "Zr", "Zr", "Cd", "Cd", "Cd", "Cd", "Se", "Cd", "Se", "Se", "Se", "Se", "Se", "Se", "Se", "Cd", "Cd", "Cd", "Cd", "Cd", "Cd", "Cd", "Se", "Se", "Se", "Se", "Se", "Se", "Se", "Cd", "Cd", "Cd", "Cd", "Cd", "Cd", "Cd", "Se", "Se", "Se", "Se", "Se", "Se", "Se", "Cd", "Cd", "Cd", "Cd", "Cd", "Cd", "Cd", "Se", "Se", "Se", "Se", "Se", "Se", "Se", "Cd", "Cd", "Cd", "Cd", "Cd", "Cd", "Cd", "Se", "Se", "Se", "Se", "Se", "Se", "Se", "Cd", "Cd", "Cd", "Cd", "Cd", "Cd", "Cd", "Se", "Se", "Se", "Se", "Se", "Se", "Se", "Cd", "Cd", "Cd", "Cd", "Cd", "Cd", "Cd", "Se", "Se", "Se", "Se", "Se", "Se", "Se", "Se", "Zr", "Zr", "Zr", "Zr", "Zr", "Zr", "Zr", "Zr", "Zr", "Pd", "Pd", "Pd", "Pd", "Pd", "Pd", "Pd", "Pd", "Zr", "Pd", "Zr", "Zr", "Zr", "Zr", "Zr", "Zr", "Zr", "Zr", "Zr", "Zr", "Zr", "Zr", "Zr", "Zr", "Pd", "Pd", "Pd", "Pd", "Pd", "Zr", "Zr", "Zr", "Zr", "Zr", "Zr", "Zr", "Zr", "Zr", "Zr", "Pd", "Pd", "Pd", "Pd", "Pd", "Zr", "Zr", "Zr", "Zr", "Zr"], "cartesian_positions_angstrom": [[-8.509, 4.66, -17.367], [-3.728, 5.24, -17.256], [-11.472, -2.062, -17.395], [-12.476, 0.586, -17.016], [-9.467, -0.242, -17.051], [-6.404, -0.84, -16.994], [-4.574, 1.957, -17.242], [-10.442, 2.717, -17.119], [-0.271, 5.192, -16.841], [-13.436, 3.624, -17.064], [-1.511, 0.456, -16.974], [-1.974, 3.156, -16.904], [-14.448, -1.386, -16.98], [-7.614, 2.099, -16.494], [-6.048, 4.077, -15.814], [-3.97, -0.192, -15.692], [-7.854, -0.184, -14.812], [-15.114, -3.391, -14.861], [-9.052, 4.852, -14.596], [-11.469, 3.529, -14.718], [-12.36, -1.331, -14.605], [-3.583, 3.531, -14.674], [-13.614, 1.864, -14.321], [-1.952, 5.946, -14.318], [-0.377, 3.103, -14.338], [-10.227, 1.081, -14.259], [-5.549, 1.257, -14.132], [-2.444, 1.143, -13.804], [-7.808, 2.794, -13.531], [-5.597, 5.411, -13.489], [-10.363, -1.238, -12.664], [-13.921, -2.226, -12.666], [-0.198, 5.002, -12.336], [-8.023, 0.024, -12.129], [-0.643, 0.046, -12.006], [-2.601, 3.16, -11.996], [-3.838, -0.448, -11.95], [-12.234, 0.79, -11.844], [-10.025, 2.799, -11.775], [-6.117, 1.766, -11.662], [-7.471, 4.569, -11.499], [-8.681, 0.069, -9.429], [-13.017, 0.007, -9.365], [-10.89, 3.792, -9.381], [-2.243, 3.7, -9.394], [-0.053, -0.018, -9.333], [-4.266, -0.038, -9.283], [-6.577, 3.905, -9.049], [-15.234, -1.242, -8.46], [-10.834, -1.224, -8.453], [-13.012, 2.487, -8.431], [-6.508, -1.08, -8.382], [-8.754, 2.568, -8.384], [-2.178, 6.178, -8.392], [-4.394, 2.485, -8.429], [-15.211, -1.255, -5.757], [-10.865, -1.255, -5.757], [-13.038, 2.509, -5.757], [-6.519, -1.255, -5.757], [-8.692, 2.509, -5.757], [-2.173, 6.273, -5.757], [-4.346, 2.509, -5.757], [-13.038, 0.0, -4.877], [-8.692, 0.0, -4.877], [-10.865, 3.764, -4.877], [-4.346, 0.0, -4.877], [-6.519, 3.764, -4.877], [0.0, 0.0, -4.877], [-2.173, 3.764, -4.877], [-13.038, 0.0, -2.212], [-8.692, 0.0, -2.212], [-10.865, 3.764, -2.212], [-4.346, 0.0, -2.212], [-6.519, 3.764, -2.212], [0.0, 0.0, -2.212], [-2.173, 3.764, -2.212], [-15.211, -1.255, -1.332], [-10.865, -1.255, -1.332], [-13.038, 2.509, -1.332], [-6.519, -1.255, -1.332], [-8.692, 2.509, -1.332], [-2.173, 6.273, -1.332], [-4.346, 2.509, -1.332], [-15.211, -1.255, 1.332], [-10.865, -1.255, 1.332], [-13.038, 2.509, 1.332], [-6.519, -1.255, 1.332], [-8.692, 2.509, 1.332], [-2.173, 6.273, 1.332], [-4.346, 2.509, 1.332], [-13.038, 0.0, 2.212], [-8.692, 0.0, 2.212], [-10.865, 3.764, 2.212], [-4.346, 0.0, 2.212], [-6.519, 3.764, 2.212], [0.0, 0.0, 2.212], [-2.173, 3.764, 2.212], [-13.038, 0.0, 4.877], [-8.692, 0.0, 4.877], [-10.865, 3.764, 4.877], [-4.346, 0.0, 4.877], [-6.519, 3.764, 4.877], [0.0, 0.0, 4.877], [-2.173, 3.764, 4.877], [-15.211, -1.255, 5.757], [-10.865, -1.255, 5.757], [-13.038, 2.509, 5.757], [-6.519, -1.255, 5.757], [-8.692, 2.509, 5.757], [-2.173, 6.273, 5.757], [-4.346, 2.509, 5.757], [-15.232, -1.182, 8.425], [-10.916, -1.264, 8.364], [-13.045, 2.547, 8.405], [-6.511, -1.414, 8.416], [-8.667, 2.518, 8.407], [-2.216, 6.343, 8.433], [-4.239, 2.442, 8.531], [-8.671, -0.023, 9.036], [-13.037, 0.033, 9.23], [-10.842, 3.764, 9.26], [-0.013, 7.577, 9.196], [-2.137, 3.875, 9.378], [-4.448, -0.079, 9.445], [-6.452, 3.618, 9.456], [-8.931, -0.672, 11.587], [-6.541, 2.24, 11.826], [-12.909, 0.359, 11.916], [-10.999, 3.975, 11.89], [-4.865, 6.17, 11.908], [-15.09, -3.403, 11.861], [-1.56, 4.594, 12.017], [-3.0, 1.755, 13.128], [-0.456, 2.486, 13.334], [-10.827, -1.219, 13.475], [-4.075, 4.144, 13.614], [-7.343, 5.728, 13.445], [-2.401, 6.737, 13.535], [-8.44, 1.115, 13.473], [-5.318, 0.52, 13.776], [-11.551, 2.005, 13.542], [-14.731, 2.093, 13.487], [-13.003, 4.447, 13.877], [-9.439, 3.851, 14.06], [-6.535, 3.183, 14.185], [-13.42, -0.314, 14.365], [-7.031, 0.795, 15.935], [-13.145, 2.351, 15.848], [-10.005, 1.591, 15.822], [-0.819, 6.797, 15.787], [-11.156, 4.277, 16.202], [-4.067, 0.16, 16.408], [-2.117, 1.931, 15.907], [-14.233, -2.525, 16.215], [-8.999, -1.082, 16.057], [-5.835, 5.689, 16.07], [-5.022, 2.82, 16.441], [-8.032, 3.549, 16.361], [-2.844, 4.918, 16.292], [-15.217, 0.395, 16.394], [-11.96, -0.206, 16.478], [-2.316, -0.171, 18.534], [-5.507, 0.705, 18.747], [-8.451, 1.438, 18.545], [-11.508, 2.251, 18.633], [-14.427, 2.952, 18.687], [-4.409, 5.558, 18.632], [-7.393, -1.25, 18.352], [-10.507, -0.394, 18.866], [-13.54, 0.155, 18.792], [-1.198, 4.838, 19.052], [-3.261, 2.844, 18.847], [-6.379, 3.713, 19.106], [-9.41, 4.458, 18.89], [-12.48, -2.381, 18.924], [-0.39, 2.092, 18.833], [-2.845, 5.415, 21.186], [-5.862, 6.223, 21.289], [-8.816, -0.697, 21.078], [-11.954, 0.187, 21.248], [-14.811, 0.957, 21.344], [-4.824, 3.524, 21.656], [-7.746, 4.299, 21.754], [-10.906, 5.137, 21.312], [-13.872, -1.849, 21.372], [-1.686, 2.922, 21.502], [-3.716, 0.889, 21.258], [-6.815, 1.578, 21.481], [-9.727, 2.254, 21.119], [-12.583, 3.095, 21.728], [-0.695, 7.593, 21.231]]}}], "notes_on_the_results": {"notes": ["in cells 1, 2 and 3 the two interfaces together are rich in the semiconductor's anions, as the search could choose among a face's endings and add atoms; a real contact with fewer to draw on could have another barrier", "at electron barriers under 0.16 eV the Fermi level is inside r²SCAN's own conduction band, whose electrons may hold the barrier up", "in 2 of its 3 cells the two crystals have mixed, so the interface isn't abrupt: the barrier there is that of the mixed layer found, and not of the contact's own crystal and face, and the interface energy includes the heat of that reaction, as far as this thin cell and short search let it go", "the search could add or remove atoms at the chemical potentials given, as if from a reservoir, and the interface energy includes what that gained; had the two crystals been their only source, with pure elements left over, the same cells would give 0.20 J/m², or less if those elements reacted in turn", "the calculated gap is 0.2 to 0.4 eV narrower than the measured one"]}, "run_times": ["structure search with the learned potential PET-MAD, 3 runs (163 to 191 atoms): 739 to 998 s each on 16 vCPUs (AMD EPYC).", "r²SCAN relaxation in our DFT code, 3 runs (163 to 191 atoms): 200 to 686 s each on 60 vCPUs (AMD EPYC, Intel Xeon).", "r²SCAN single point in our DFT code (163 atoms): 441 s on 60 vCPUs (AMD EPYC).", "r²SCAN single point in our DFT code, 2 runs (164 to 191 atoms): 153 to 360 s each on 60 vCPUs (AMD EPYC)."]}